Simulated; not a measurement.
{"step": "Rh(cod)(Cp)* → Rh(cyclo[CCHCHCHCH])(cod)* + H*", "covered_by": "O*, 14 in the cell, or 7.9 a nm²", "abbreviations": {"cod": "1,5-cyclooctadiene, C8H12", "Cp": "cyclopentadienyl, C5H5"}, "face": "Rh(211)", "about": "Part of a network of reactions for the thermal atomic layer deposition of Rh on itself. The slab was cut from the crystal at rev-vdW-DF2's lattice (a = 3.811 Å), and is 8.4 Å thick, with its lowest 50% of atoms held. It has (111) terraces three atoms wide, between (100) steps. In rev-vdW-DF2's tests of this slab with Cl, CO and an adatom, a finer k-mesh than the energies' moved an energy of adsorption by up to 0.02 eV (1.3%), a wider cell (where the site was the same) by 0.006 eV (0.4%), and more held layers by 0.03 eV (1.7%), where the percentages are of those energies' mean size. The clean slab has no moment in rev-vdW-DF2, but r²SCAN+rVV10 has a magnetic state that is 2 meV an atom lower, which isn't used.", "method": "Plane-wave PAW DFT in our DFT code. rev-vdW-DF2 made the structures and vibrations, from starts that learned potentials proposed, and r²SCAN+rVV10, optB88-vdW and RPBE are single points on those structures. optB88-vdW is close kin to rev-vdW-DF2, so their agreement shows little. RPBE has no dispersion, so it binds large fragments too weakly, to the slab and to each other. A star marks what is adsorbed. Energies are electronic, with no zero-point energy unless they say so. PET-MAD ran with D3 dispersion. The slab is Rh120, with its lowest 60 atoms held, in a cell of 1.78 nm² by 27.5 Å, with a dipole correction. Its k-mesh is 2×2 shifted for structures and 2×2 shifted for energies, which are extrapolated from a Gaussian smearing of 0.2 eV. Each energy had a search for lower electronic states. rev-vdW-DF2's also tested for a magnet, and the other methods have spin only where it found one. In a bond or a structure the slab's atoms are marked (s) and the layer's (l), and z is from the slab's highest atom under the layer alone. Atoms count as bonded within 1.22 times the sum of their covalent radii plus 0.1 Å, and hollows of different stacking aren't told apart. Wavenumbers are with the slab held still, so by the reduced mass the stretch of a bond to one of its atoms is too low, by up to about half where that atom is much the lighter. The layer is held still too, so the stretch of a heavy atom's bond to one of its light atoms can be several times too low. The layer's copies are spectators, and whatever the equation names is added to them. Every structure has that same count, which stay whole on the slab but are arranged anew, and its energy is taken against the layer alone, as its own search arranged it, which needn't be the lowest way. What is added can squeeze the spectators into the rest of a small cell, which can cost more than on a wide face at this coverage. Only a metal atom that is added, bare or in a complex, may bond to spectators, and not if one of its ligands is their like. Any other bond to one counts as another species, and so as another step. Whether such a layer would form, or last at a process's temperature, isn't tested here. Each reactant and product is at its lowest found, in a cell of its own with the whole layer. But Rh(cod)(Cp)* was sought by landing the free molecule, so a lower form may lie behind a barrier. A path may pass through such a form, and the values still count from the given one.", "the_layer_alone_in_rev-vdW-DF2": {"copies_by_their_bonds": {"O to 3 Rh": 13, "O to 2 Rh": 1}}, "search": "The learned potential PET-MAD began 18 scans and 40 guesses with the bonds half made, tried tops in 64 further arrangements of the spectators, and refined the lowest. DFT tried 3 of its lowest paths, and a lower one may exist. Moves between sites, of the spectators too, are taken to be faster than the step.", "known_errors": ["Against 15 barriers of small molecules on Ru, Rh, Ir and NiAl, derived from measurements (three are those of functionals that match molecular beams, one of them RPBE), the mean absolute error was 0.41 eV (46% of the mean size) in rev-vdW-DF2, 0.50 (55%) in r²SCAN+rVV10, 0.35 (39%) in optB88-vdW and 0.16 (18%) in RPBE. On average rev-vdW-DF2 put the 7 from the gas 0.56 eV (77%) too low, the 5 splittings on the surface 0.29 eV (31%) too low and the 3 recombinations 0.28 eV (22%) too high. In rev-vdW-DF2, 29 differences between them of over 0.2 eV (0.87 on average) were 58% off, and 86% had the right sign. So rev-vdW-DF2 missed our pass mark (0.2 eV and 25%, with differences under 50% off and 85% right in sign). RPBE met it. Trends between faces are barely tested. No measured case had a halogen, a precursor or a large ligand, or was on Mo or a silicide.", "In all 26 whole reactions that were checked against tabulated enthalpies (of metal halides, carbonyls and RuO₄), all four methods put the way from the gaseous precursor to the film too far uphill, by a mean 1.6 to 1.9 eV a molecule (47% to 57% of the mean size). Their spread doesn't show this error, and how it's shared among the steps is unknown.", "That check is of clean faces. Among spectators only two values were checked, water's binding among O on Ru and CO's barrier to burning among O on Rh (with 0.44 of a layer, against the measured 0.5), and the mean absolute error was 0.18 eV (20% of the mean size) in rev-vdW-DF2, 0.33 (37%) in r²SCAN+rVV10, 0.18 (21%) in optB88-vdW and 0.27 (30%) in RPBE. These are too few for a pass.", "A lower arrangement may exist. A fragment that is no step's reactant has seldom had such a start.", "It found one for 1 of the 2 that had none.", "In 14 random cases with no spin in the narrower cells, VASP's r²SCAN+rVV10 gave the saddles' heights over their two ends within 0.008 eV of this program's on average (1.0% of their mean size), and 0.04 eV at worst."], "outcome": "The top is a saddle that was converged on DFT's forces, with a negative curvature along its mode. DFT relaxations from its two sides gave the structures before and after it. Those could stop at 0.05 eV/Å, so either may be a shelf and no true minimum.", "top_above_the_reactants_eV": {"covered": {"optB88-vdW": 1.08}, "clean": {"rev-vdW-DF2": 0.47, "r²SCAN+rVV10": 0.38, "optB88-vdW": 0.62, "RPBE": 0.48}}, "top_above_the_free_molecule_eV": {"covered": {"rev-vdW-DF2": 0.06, "r²SCAN+rVV10": -0.63, "optB88-vdW": -0.02, "RPBE": 3.32, "range": "3.95 eV, 392% of their mean size (0.69 eV without RPBE)", "signs": "differ"}, "clean": {"rev-vdW-DF2": -2.7, "r²SCAN+rVV10": -3.38, "optB88-vdW": -2.45, "RPBE": 0.66}}, "rise_of_the_top_from_the_clean_face_eV": {"rev-vdW-DF2": 2.76, "r²SCAN+rVV10": 2.75, "optB88-vdW": 2.43, "RPBE": 2.66, "range": "0.33 eV, 12% of their mean size (0.33 eV without RPBE)", "signs": "agree"}, "entrance": "PET-MAD pressed the molecule through the layer onto the slab and lifted it off in several ways, and DFT relaxed only the highest point of the lowest one or two, with the height of its centre held and springs that keep its bonds from stretching far, which can raise it. A point whose layer then moved by over 0.8 Å is passed over, so the easiest way in may be lower. It lay 3.2 Å from the slab, and at -0.61 eV against the free molecule in rev-vdW-DF2. So no clear barrier over the gas was seen, but the potential may hide one further in.", "rates": {"about": "By transition-state theory, at kT/h over the highest in free energy of the top and the two sides, with no tunnelling, diffusion or count of equivalent paths. Where two fragments meet, a constant is per site, and is to be multiplied by both coverages. The adsorbate's atoms vibrate harmonically on a rigid slab, with imaginary modes and those under 50 cm⁻¹ raised to that, which understates the entropy of what is loosely bound. They leave out the layer's own vibrations and the entropy of its arrangements. The products apart have no energy here, so no rise to them is counted.", "°C": [200, 300, 400], "forward": {"rev-vdW-DF2_zero_point_change_to_the_top_eV": -0.19, "rev-vdW-DF2_prefactor_over_the_top_at_300_°C_per_s": "4.9e+13", "log10_rate_constant_per_s": {"rev-vdW-DF2": [3.7, 5.5, 6.8], "r²SCAN+rVV10": [3.6, 5.5, 6.8], "optB88-vdW": [4.1, 5.9, 7.1], "RPBE": [7.7, 8.9, 9.7], "range": [4.1, 3.4, 2.9], "range_without_RPBE": [0.5, 0.4, 0.3]}}, "from_the_gas": {"about": "Of an ideal gas that is trapped at every collision, and then either leaves or takes this step, on 15 sites a nm². It assumes a free way to where the path begins, which may be a ready hole in the layer, so the real chance may be orders of magnitude lower.", "collisions_per_site_and_s_at_10_Pa": [4900.0, 4400.0, 4100.0], "log10_chance_per_collision_if_the_way_in_is_free": {"rev-vdW-DF2": [-4.9, -4.9, -5.0], "r²SCAN+rVV10": [0.0, 0.0, -0.2], "optB88-vdW": [-4.0, -4.3, -4.4], "RPBE": [-39.6, -33.6, -29.4], "range": [39.6, 33.6, 29.2], "range_without_RPBE": [4.9, 4.9, 4.8]}}}, "in_rev-vdW-DF2": {"apart": {"Rh(cod)(Cp)*": "Rh to 5 Rh; C to 1 Rh (×5)"}, "along_the_path": {"before": {"eV_against_the_top_on_the_structures_mesh": -0.86, "parting_C24–H25_Å": 1.09, "bonded": "Rh to 3 Rh; C to 1 Rh (×4)"}, "top": {"eV_against_the_top_on_the_structures_mesh": 0.0, "parting_C24–H25_Å": 1.61, "bonded": "Rh to 3 Rh; C to 1 Rh (×3); C to 2 Rh; H to 2 Rh"}, "after": {"eV_against_the_top_on_the_structures_mesh": -0.06, "parting_C24–H25_Å": 2.02, "bonded": "Rh to 3 Rh; C to 1 Rh (×3); C to 2 Rh; H to 3 Rh"}}, "at_the_top": {"bonds_to_the_slab_Å": {"Rh1–Rh(s)": [2.56, 2.75, 2.79], "C22–Rh(s)": [2.13], "C24–Rh(s)": [2.08, 2.15], "H25–Rh(s)": [1.83, 1.88], "C26–Rh(s)": [2.17], "C30–Rh(s)": [2.34]}, "own_bonds_Å": {"Rh1–C2": 2.23, "Rh1–C4": 2.21, "C2–C4": 1.4, "C4–C6": 1.51, "C6–C9": 1.55, "Rh1–C12": 2.16, "C9–C12": 1.52, "Rh1–C14": 2.16, "C12–C14": 1.41, "C14–C16": 1.5, "C2–C19": 1.51, "C16–C19": 1.53, "C22–C24": 1.49, "C24–C26": 1.45, "Rh1–C28": 2.22, "C26–C28": 1.47, "C22–C30": 1.44, "C28–C30": 1.45}, "bader_charge_e": 0.24, "bader_charges_e": {"Rh1": 0.36, "C2": -0.08, "C4": -0.07, "C6": 0.05, "C9": 0.05, "C12": -0.07, "C14": -0.07, "C16": 0.04, "C19": 0.05, "C22": -0.12, "C24": -0.21, "C26": -0.08, "C28": -0.06, "C30": -0.08}, "work_function_eV": {"the_layer_alone": 5.82, "with_it": 4.64}, "wavenumbers_cm-1": "755i 55 67 72 97 101 122 134 187 195 212 230 250 261 274 305 327 356 367 400 408 454 473 489 545 573 579 668 679 754 763 769 771 785 794 810 822 830 850 857 873 887 930 953 960 971 975 977 1000 1004 1032 1046 1054 1074 1126 1136 1157 1167 1194 1214 1224 1236 1250 1274 1282 1298 1312 1317 1335 1344 1351 1379 1430 1437 1451 1461 1481 2776 2906 2909 2945 2948 2953 2960 2964 2981 2990 3029 3049 3065 3075 3102 3119", "to_the_nearest_spectators_Å": ["H15–O(l) 2.57", "H3–O(l) 2.68", "H25–O(l) 2.73"], "structure_Å": "Rh1 0.00 0.00 1.65; C2 -1.22 -1.64 2.55; H3 -1.16 -2.45 1.82; C4 -0.09 -1.40 3.35; H5 0.75 -2.09 3.22; C6 -0.12 -0.62 4.64; H7 0.92 -0.45 4.96; H8 -0.57 -1.24 5.44; C9 -0.85 0.73 4.53; H10 -0.40 1.45 5.24; H11 -1.90 0.63 4.85; C12 -0.82 1.34 3.13; H13 -0.27 2.29 3.04; C14 -1.80 1.09 2.15; H15 -1.96 1.89 1.41; C16 -2.97 0.16 2.32; H17 -3.78 0.67 2.87; H18 -3.36 -0.04 1.30; C19 -2.61 -1.19 2.94; H20 -3.33 -1.95 2.60; H21 -2.69 -1.16 4.04; C22 3.38 -0.20 0.78; H23 4.35 -0.68 0.62; C24 3.11 1.21 0.39; H25 4.34 2.12 -0.10; C26 2.31 1.80 1.44; H27 2.28 2.87 1.67; C28 1.95 0.75 2.40; H29 1.79 0.96 3.46; C30 2.61 -0.47 1.97; H31 2.78 -1.33 2.61; Rh(s) -0.80 -0.47 -0.98; Rh(s) 1.06 1.32 -0.26; Rh(s) 1.74 -1.28 -0.05; Rh(s) 3.34 1.79 -1.60; Rh(s) 5.15 3.68 -0.77; O(l) -4.13 2.13 0.05; O(l) -3.14 -3.12 0.16; O(l) 3.62 4.76 -0.01"}}, "notes": ["In RPBE the reactant lies above the free molecule at this structure, so barriers and rates from that state mean little there."], "doubts": ["Some of these results are doubtful; see the notes after them."], "notes_on_the_results": {"doubts": ["Rh(cod)(Cp)*, with the layer, moves an atom of the slab by about 0.81 Å, so it doesn't simply lie on the face as that was cut.", "Rh(cod)(Cp)* has a ring that lies on the surface, and holds its Rh by only one carbon, so it's well on the way to splitting.", "Rh(cod)(Cp)* on the clean face has a ring that lies on the slab, and holds its Rh by only one carbon, so it's well on the way to splitting.", "The top, with the layer, moves an atom of the slab by about 0.88 Å, so it doesn't simply lie on the face as that was cut."]}, "run_times": ["a search for a fragment's layers with the learned potential PET-MAD (160 atoms): 5,590 s on 16 vCPUs (Intel Xeon).", "anneals by molecular dynamics, and relaxations with a learned potential, and not DFT (134 atoms): 45 s on one shared H100.", "relaxations with a learned potential, and not DFT (134 atoms): 1 s on one shared H100.", "rev-vdW-DF2 relaxation of a slab in our DFT code, 5 runs (134 atoms): 206 to 1,100 s each on 16 vCPUs (AMD EPYC, Intel Xeon).", "rev-vdW-DF2 single point on a slab in our DFT code, with a search for lower electronic states, 4 runs (134 to 165 atoms): 84 to 639 s each on 16 vCPUs (AMD EPYC).", "a search for a fragment's poses with the learned potential PET-MAD (151 atoms): 1,930 s on 16 vCPUs (Intel Xeon).", "a search for a step's saddles with the learned potential PET-MAD, 2 runs (151 to 165 atoms): 1,271 to 2,465 s each on 16 vCPUs (AMD EPYC, Intel Xeon).", "a search for a fragment's poses among spectators with the learned potential PET-MAD (165 atoms): 2,946 s on 16 vCPUs (AMD EPYC).", "rev-vdW-DF2 search for a saddle and its ends in our DFT code, with the learned potential PET-MAD choosing the steps (165 atoms): 2,788 s on 16 vCPUs (AMD EPYC).", "r²SCAN+rVV10 single point on a slab in our DFT code, with a search for lower electronic states, 2 runs (134 to 165 atoms): 945 to 1,104 s each on 16 vCPUs (Intel Xeon).", "optB88-vdW single point on a slab in our DFT code, with a search for lower electronic states, 2 runs (134 to 165 atoms): 98 to 132 s each on 16 vCPUs (AMD EPYC).", "RPBE single point on a slab in our DFT code, with a search for lower electronic states, 2 runs (134 to 165 atoms): 69 to 95 s each on 16 vCPUs (AMD EPYC).", "rev-vdW-DF2 force constants of an adsorbate by finite differences in our DFT code, 6 runs (165 atoms): 1,726 to 4,088 s each on 16 vCPUs (AMD EPYC, Intel Xeon)."]}